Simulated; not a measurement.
{"series": "XPS lines: one dangling bond's passivants (at H182, a dangling bond on C, backed by three Si (a C adatom over a second-layer C)) in a stack of SiO₂ on the polar faces of 4H-SiC, by the passivant", "what_changes": "the passivant. The atom with the hole differs too, as each member says", "about": "These values are gathered from the members' own records, and the series may have further members that aren't given here. A pair of members is compared in the methods that have both. The methods disagree on it if two put it in opposite orders, each by more than any stated margin, and it's otherwise too close to tell if one is within that margin. Signs are counted likewise. A percentage is null where the mean size is within the margin. Agreement between methods doesn't show that they're right.", "quantities": [{"quantity": "the change that the defect makes in an atom's C 1s binding energy, in eV, with the defect in charge 0", "methods_and_checks": ["XPS binding energies by ΔSCF in VASP 6.6.1, with plane waves to 420 eV and PAW potentials, in the screened hybrid HSE06, the meta-GGA r²SCAN and the GGA PBEsol, each self-consistent. A binding energy is the total energy with one core electron taken from one atom, less the ground state's, with the atoms held. The valence electrons relax about the hole. The hole is spherical and has no spin, and the other core electrons are frozen, so there are no multiplets, spin–orbit splittings, satellites or widths. The structures were relaxed beforehand in our DFT code's HSE06. The runs have the one k-point (¼, ¼, ¼). The electron leaves the cell, and the hole's periodic images are removed by this study's own solution of Komsa and Pasquarello's model, with the layers' calculated optical permittivities. That leaves a lone hole at its nearest interface, with the thick layer on each side going on for ever, and with any layer of under 8.5 Å between them as it is. No layer has free carriers. The defect has the lowest form that a search found near its site, from starts that were built by rule or proposed by learned potentials. It's named as it was built, and its bonds show what it became. Only a few of the added and near atoms have a hole. Most near ones were picked for a bond to an added atom or for the largest change of their potential in our DFT code, so they aren't typical. Each charge has the spin that a search for lower electronic states found in our DFT code, and keeps it with the hole. Of the charges that stayed at the defect, those given are up to three that HSE06 has lowest as the Fermi level crosses the gap of 4H-SiC, with the one at its top, and the neutral one of a bare O vacancy. None under −4 was tried, and those over +4 only for some impurities and added protons. The defect's own images are removed by that model too, with static permittivities, and its cell is lined up with the clean stack at the far atoms. Each binding energy is calculated as a difference from the same line in a gas, and put on an absolute scale by the measured C 1s at 290.91 eV in CH₄ (as given in Huang, J. Chem. Theory Comput., 20, 7990, 2024). A shift uses no measured value. The valence edge of 4H-SiC is its bulk's, at the layer's middle in the clean stack, in each functional's own bands, and a crystal's includes spin–orbit coupling. Its distance from this cell's last filled level is our DFT code's, with r²SCAN's for PBEsol. A measurement from the Fermi level is higher by that level's height over the edge. Against measurements, this study's HSE06 values (r²SCAN's at metals) were off on average by 0.32 eV (28.4%) in 55 shifts of atoms at interfaces or defects (with the right sign in 50 of the 51 of 0.3 eV or more), 0.33 eV (12.1%) in 16 shifts between layers (with the right sign in 16 of the 16 of 0.3 eV or more) and 0.42 eV (42% of a typical shift of 1 eV) in 38 lines counted from another element's or from a metal's Fermi level. Our marks are 25% with nine right signs in ten for each of the first two groups, and 0.5 eV for the third. By those, the first misses. Without GeO₂'s values, whose miss led us to change Ge's PAW file, the first group was 0.29 eV (26.6%) off, and the first misses. 49 more measured values have no calculated one. A measured peak's assignment to a bonding is itself often inferred, and some were measured on another shell, as Ga's and Ge's 3d. As a test of the frozen core, HSE06's shifts between gas molecules were set against all-electron ΔSCF in PySCF: C 1s was, on average over 6 shifts, 0.09 eV (2%) off, mostly too large. Each value is one atom's, in one small model, and atoms of one bonding differ by a few tenths of an eV in a glass. The core is frozen but for the hole."], "members": [{"member": "a dangling bond on C, backed by three Si (a C adatom over a second-layer C), with F (built at H182), 1.1 Å into the amorphous SiO₂ from interface 1: C181, bonded to the added F, with bonds to three Si and one F", "HSE06": 2.04, "r²SCAN": 2.03, "PBEsol": 2.01}, {"member": "a dangling bond on C, backed by three Si (a C adatom over a second-layer C), with N in place of the C (built at H182 and C181), 0.4 Å into the amorphous SiO₂ from interface 1: C160, 2.3 Å from the defect's centre, with bonds to four Si", "HSE06": -0.05, "r²SCAN": -0.04, "PBEsol": -0.05}], "agreement": {"margin": 0.1, "all methods": {"on_each_member's_sign": {"agree": 1, "disagree": 0, "too_close_to_tell": 1}, "on_each_pair's_order": {"agree": 1, "disagree": 0}}, "r²SCAN against HSE06": {"on_each_member's_sign": {"agree": 1, "disagree": 0, "too_close_to_tell": 1}, "on_each_pair's_order": {"agree": 1, "disagree": 0}, "mean_difference": 0.0, "mean_absolute_difference_as_percent_of_the_mean_size": 1.0, "mean_absolute_difference_in_changes_between_members_as_percent_of_their_mean_size": 1.0}, "PBEsol against HSE06": {"on_each_member's_sign": {"agree": 1, "disagree": 0, "too_close_to_tell": 1}, "on_each_pair's_order": {"agree": 1, "disagree": 0}, "mean_difference": -0.015, "mean_absolute_difference_as_percent_of_the_mean_size": 1.4, "mean_absolute_difference_in_changes_between_members_as_percent_of_their_mean_size": 1.4}}}]}